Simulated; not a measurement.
{"formula": "AgGaTeS", "space_group": "Cc", "property": "orbital make-up of the electronic states", "method": {"name": "r²SCAN+rVV10, with Löwdin's projections of the states", "program": "our DFT code", "known_error": "In our tests on 61 crystals, our DFT code and VASP agreed within 0.05 eV on a centre and 1 point on a share nine times in ten, but another choice of orbitals often changes a share by 10 to 60% of itself, and typically moves a centre by 0.1 eV, or by 0.3 for an early metal's d and 0.7 for a metal's p."}, "notes": ["Our DFT code projects the states on free atoms' orbitals, made orthogonal by Löwdin's method, and our own script averages over energy, so counts and shares are approximate.", "A shell's centre is the mean energy of the middle 80% of its filled states, over all its element's atoms, and its marks are the means around their 10% and 90% points. Its count includes its share of the bonds, so a formally empty shell has one too.", "Energies are from the valence-band top, and states are counted down to −12 eV, or −17 for Ga 4s, Ga 4p, Te 5s, Te 5p and S 3p. A shell may have gaps between its marks, so its centre is a mean and needn't be a level. Weight in a distant band can pull a mark far out, and the centre too.", "The shares of the highest filled and the lowest empty state are means over any states that are degenerate with them. Those within 0.3 eV can differ, since a flatter band nearby can outweigh that state.", "These states are calculated without spin–orbit coupling, which would split Te 5p.", "The remaining notes are on the crystal's structure and ground state.", "r²SCAN+rVV10 puts Cu's and Ag's filled d levels too high, so such a compound's gap is typically 0.6 to 1.1 eV too narrow, and can close."], "caution": "Some of these results are doubtful; see the notes after them.", "values": {"filled_shells": {"Ag 4d": {"electrons_per_atom": 9.9, "centre_eV": -3.57, "lower_mark_eV": -4.7, "upper_mark_eV": -1.8}, "Ga 4s": {"electrons_per_atom": 1.1, "centre_eV": -7.67, "lower_mark_eV": -13.4, "upper_mark_eV": -3.9}, "Ga 4p": {"electrons_per_atom": 1.8, "centre_eV": null, "lower_mark_eV": null, "upper_mark_eV": -1.8}, "Te 5s": {"electrons_per_atom": 1.7, "centre_eV": -11.16, "lower_mark_eV": -11.7, "upper_mark_eV": -6.7}, "Te 5p": {"electrons_per_atom": 4.4, "centre_eV": -2.54, "lower_mark_eV": -5.4, "upper_mark_eV": -0.5}, "S 3p": {"electrons_per_atom": 4.7, "centre_eV": -3.68, "lower_mark_eV": -6.4, "upper_mark_eV": -1.1}}, "shares_within_0.3_eV_of_the_valence_band_top_percent": {"Te 5p": 54, "S 3p": 21, "Ag 4d": 18, "Ga 4p": 3, "Ga 4s": 1, "the rest": 3}, "shares_within_0.3_eV_of_the_conduction_band_bottom_percent": {"Ga 4s": 28, "Te 5p": 12, "Te 5s": 11, "S 3p": 6, "Ag 4d": 1, "Ga 4p": 1, "the rest": 41}, "shares_of_the_highest_filled_state_percent": {"Te 5p": 48, "S 3p": 29, "Ag 4d": 19, "Ga 4p": 2, "the rest": 2}, "shares_of_the_lowest_empty_state_percent": {"Ga 4s": 29, "Te 5s": 13, "Te 5p": 7, "S 3p": 2, "Ga 4p": 1, "Ag 4d": 1, "the rest": 47}}, "structure": {"cell": {"a": 8.519, "b": 8.545, "c": 6.87, "beta": 125.84}, "sites": [["Ag", "4a", 0, 0.152, 0], ["Ga", "4a", 0.0377, 0.3894, 0.5004], ["Te", "4a", 0.1611, 0.1314, 0.7473], ["S", "4a", 0.1377, 0.3969, 0.253]], "relaxed_in": "r²SCAN+rVV10", "starting_structure": "a calculated one, made by putting other elements into a structure from the Materials Project or the Crystallography Open Database and relaxing it with the learned potential PET-OMat"}, "ground_state": {"method": "r²SCAN+rVV10", "program": "our DFT code", "energy_above_hull_meV_per_atom": 27, "magnetic_order": "none"}, "notes_on_the_results": {"notes": ["Part of Ga 4p lies far down, among the s bands, which pull its lower mark down to −12.9 eV, and can pull its centre too, which comes out at −5.72 eV, so neither is given as a value.", "The rest of the states lies in shells that aren't named, such as most elements' outer s, or in no orbital, as between the atoms. At the conduction-band bottom it is so large that the named shells are a poor description. Most metals' empty p shells aren't projected on, so their neighbours' counts and shares take in part of that weight."]}, "run_times": {"this_property": ["Our DFT code, r²SCAN+rVV10 single point with density of states (8 atoms, 5×5×5 k-mesh, 1,210-point k-mesh for the density of states): 30 s on 16 vCPUs (AMD EPYC)."]}}